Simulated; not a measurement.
{"material": "amorphous Ba₀.₆Si₀.₄O₁.₂N₀.₁₃ on GaSb", "family": "amorphous insulators on silicon, germanium and other cubic channels", "design": {"channel": "GaSb", "host": "Ba", "guest": "Si", "share": 0.4, "nitrogen": 0.1}, "what": "one periodic stack of amorphous Ba₀.₆Si₀.₄O₁.₂N₀.₁₃ and GaSb(001), with two interfaces", "formula": "Ba39Ga48N10O88Sb40Si26", "method": "A stack is periodic, with two abrupt interfaces on GaSb(001), and has no native oxide, interlayer, hydrogen or fixed charge. Both of the channel's faces end in Ga. The insulator has just enough extra anions to take the electrons of the faces' cut bonds. The insulator was melted and quenched between the faces by the learned potential PET-MAD, with every mass set to 25 u, under restraints that keep the channel whole, its back bonds free of anions, the anions apart and the film unpolarised. Then r²SCAN relaxed it for up to about eight steps at one k-point, with the channel's inner planes held, and lined up the two sides by the potentials at their atoms. The insulator's edges are medians over 6 cells of the glass alone, which PET-MAD quenched and r²SCAN relaxed. They are from PBE0 with 1/ε∞ of exact exchange, in one snapshot of PET-MAD's zero-point and 300 K vibrations. The channel's edges are HSE06's at r²SCAN's lattice, with the valence edge raised as spin–orbit coupling raises r²SCAN's. The code is our DFT code, but for the channel's lattice and spin–orbit shift and the glass's ε∞, which are VASP's.", "check_against_measurements": {"summary": "This method failed its check, against internal photoemission from one group on 12 channels and photoemission from seven groups on silicon. Between channels, a change in the insulator's conduction edge over the channel's valence edge was 0.68 eV off (root mean square), where 0.5 was allowed and predicting no change gives 0.70. A change of insulator was 0.69 eV off for electrons, against 0.64, and 0.87 for holes, against 0.92. Without silica, both were about twice as far off as predicting no change. Against internal photoemission, the conduction edges of insulators other than silica lay 0.5 eV too low on silicon, on average, and 0.5 eV too high on germanium. Barriers for holes were 0.7 eV too high on average, and Al₂O₃'s and HfO₂'s on silicon 0.9 to 2.3 eV too high. Nine of the alloy channels weren't compared, SiGe among them. The channel's gap, which the barrier for electrons subtracts, is unchecked, as are the density, the permittivity and the bonds.", "properties": {}}, "caveats": ["The potential feels no long-range field, and it sets where the ions near the interface end up, and so the interface's dipole. Melting eight pairs again in r²SCAN moved their mean barriers by up to 0.7 eV, and the standard errors leave that out.", "A stack has a gap if r²SCAN gives it over 0.3 eV at its one k-point. The others are averaged in, and the mean is unsound if they are the majority.", "By our own rule, a cell is partly crystallised if its cations' strongest Bragg peak is over half a perfect crystal's. Glassy ones have 0.15 to 0.4 of it, and some lie between.", "The hybrid's gaps of these glasses can miss those of real films by about 2 eV either way. Silica's is 9.9 eV against a measured 8.9 (Afanas'ev and Stesmans, 2000)."], "this_stack": {"electron_barrier_ev": 2.85, "hole_barrier_ev": 1.812, "r2scan_gap_at_one_k_point_ev": 1.042}, "mean_of_all_stacks": {"electron_barrier_ev": 2.259, "hole_barrier_ev": 2.406, "percent_with_a_gap": 60.0}, "partly_crystallised": false, "strongest_bragg_peak_of_the_cations": 0.129, "mean_atom_of_the_channel_faces": {"bonds_to_insulator_anions": 1.812, "bonds_to_insulator_cations": 0.062, "bonds_along_the_face": 0.0, "share_with_under_four_bonds": 0.188}, "largest_force_left_ev_angstrom": 0.128, "quench_ps": 13.8, "structure_from_learned_potential": {"lattice_angstrom": [[12.272, 0.0, 0.0], [0.0, 12.272, 0.0], [0.0, 0.0, 37.522]], "sites_fractional": [["Ga", 0.0587, 0.0608, 0.4135], ["Ga", 0.2456, 0.2558, 0.4022], ["Ga", 0.0372, 0.5422, 0.4217], ["Ga", 0.2369, 0.7447, 0.4087], ["Ga", 0.5174, 0.0264, 0.4043], ["Ga", 0.7257, 0.2153, 0.4132], ["Ga", 0.4445, 0.4438, 0.3971], ["Ga", 0.7498, 0.7585, 0.4056], ["Sb", 0.112, 0.3903, 0.3708], ["Sb", 0.3779, 0.1315, 0.3632], ["Sb", 0.1239, 0.8865, 0.371], ["Sb", 0.3714, 0.6256, 0.3681], ["Sb", 0.6298, 0.3691, 0.3709], ["Sb", 0.8814, 0.126, 0.3724], ["Sb", 0.6227, 0.8791, 0.3666], ["Sb", 0.8851, 0.6268, 0.3722], ["Ga", 0.9991, 0.2538, 0.3288], ["Ga", 0.2511, 0.9995, 0.3269], ["Ga", 0.0009, 0.7545, 0.3285], ["Ga", 0.2452, 0.4977, 0.3275], ["Ga", 0.5054, 0.2544, 0.3256], ["Ga", 0.7578, 0.0027, 0.3278], ["Ga", 0.4999, 0.7481, 0.3268], ["Ga", 0.7536, 0.504, 0.3291], ["Sb", 0.125, 0.125, 0.2862], ["Sb", 0.375, 0.375, 0.2862], ["Sb", 0.125, 0.625, 0.2862], ["Sb", 0.375, 0.875, 0.2862], ["Sb", 0.625, 0.125, 0.2862], ["Sb", 0.875, 0.375, 0.2862], ["Sb", 0.625, 0.625, 0.2862], ["Sb", 0.875, 0.875, 0.2862], ["Ga", 0.0, 0.0, 0.2453], ["Ga", 0.25, 0.25, 0.2453], ["Ga", 0.0, 0.5, 0.2453], ["Ga", 0.25, 0.75, 0.2453], ["Ga", 0.5, 0.0, 0.2453], ["Ga", 0.75, 0.25, 0.2453], ["Ga", 0.5, 0.5, 0.2453], ["Ga", 0.75, 0.75, 0.2453], ["Sb", 0.125, 0.375, 0.2044], ["Sb", 0.375, 0.125, 0.2044], ["Sb", 0.125, 0.875, 0.2044], ["Sb", 0.375, 0.625, 0.2044], ["Sb", 0.625, 0.375, 0.2044], ["Sb", 0.875, 0.125, 0.2044], ["Sb", 0.625, 0.875, 0.2044], ["Sb", 0.875, 0.625, 0.2044], ["Ga", 0.0, 0.25, 0.1635], ["Ga", 0.25, 0.0, 0.1635], ["Ga", 0.0, 0.75, 0.1635], ["Ga", 0.25, 0.5, 0.1635], ["Ga", 0.5, 0.25, 0.1635], ["Ga", 0.75, 0.0, 0.1635], ["Ga", 0.5, 0.75, 0.1635], ["Ga", 0.75, 0.5, 0.1635], ["Sb", 0.125, 0.125, 0.1226], ["Sb", 0.375, 0.375, 0.1226], ["Sb", 0.125, 0.625, 0.1226], ["Sb", 0.375, 0.875, 0.1226], ["Sb", 0.625, 0.125, 0.1226], ["Sb", 0.875, 0.375, 0.1226], ["Sb", 0.625, 0.625, 0.1226], ["Sb", 0.875, 0.875, 0.1226], ["Ga", 0.0048, 0.0001, 0.0809], ["Ga", 0.2495, 0.2501, 0.0796], ["Ga", 0.0034, 0.5012, 0.0791], ["Ga", 0.2484, 0.749, 0.0796], ["Ga", 0.4951, 0.0076, 0.0822], ["Ga", 0.7455, 0.2525, 0.082], ["Ga", 0.5016, 0.5013, 0.0801], ["Ga", 0.7514, 0.7456, 0.0824], ["Sb", 0.1345, 0.3817, 0.0354], ["Sb", 0.3823, 0.1344, 0.0378], ["Sb", 0.1301, 0.8824, 0.0367], ["Sb", 0.3788, 0.6268, 0.0379], ["Sb", 0.6264, 0.3744, 0.0383], ["Sb", 0.8843, 0.1413, 0.042], ["Sb", 0.614, 0.8693, 0.045], ["Sb", 0.8757, 0.6305, 0.0384], ["Ga", 0.9829, 0.2863, 0.9959], ["Ga", 0.2883, 0.9841, 0.9983], ["Ga", 0.9683, 0.7939, 0.9994], ["Ga", 0.2869, 0.4829, 0.9926], ["Ga", 0.4836, 0.2806, 0.9931], ["Ga", 0.78, 0.971, 0.0218], ["Ga", 0.4789, 0.7776, 0.9972], ["Ga", 0.7699, 0.4791, 0.9984], ["Ba", 0.9344, 0.4533, 0.6024], ["O", 0.96, 0.6139, 0.7602], ["Si", 0.7671, 0.2782, 0.6746], ["Si", 0.181, 0.0026, 0.9212], ["O", 0.2477, 0.9438, 0.89], ["Ba", 0.7948, 0.3455, 0.9204], ["O", 0.2552, 0.9779, 0.48], ["O", 0.4369, 0.2831, 0.7664], ["Si", 0.8009, 0.8683, 0.5529], ["O", 0.3552, 0.4783, 0.5905], ["N", 0.5044, 0.5284, 0.8525], ["Ba", 0.2378, 0.3245, 0.5563], ["O", 0.8346, 0.1692, 0.6628], ["O", 0.8347, 0.8729, 0.5951], ["Ba", 0.2119, 0.5733, 0.636], ["N", 0.1206, 0.0928, 0.7583], ["Ba", 0.1463, 0.8825, 0.5534], ["Ba", 0.0292, 0.8361, 0.7497], ["O", 0.3174, 0.7921, 0.4476], ["O", 0.1009, 0.9889, 0.6013], ["O", 0.0948, 0.5357, 0.8134], ["Si", 0.355, 0.4735, 0.703], ["O", 0.3055, 0.1036, 0.8019], ["O", 0.0916, 0.7418, 0.894], ["Ba", 0.9835, 0.2608, 0.5151], ["O", 0.0784, 0.6456, 0.5151], ["O", 0.7727, 0.2246, 0.5354], ["Ba", 0.4814, 0.1321, 0.7143], ["O", 0.4035, 0.39, 0.5082], ["O", 0.8918, 0.9475, 0.7877], ["Ba", 0.2744, 0.577, 0.4876], ["O", 0.5588, 0.5218, 0.6121], ["Si", 0.1699, 0.082, 0.4718], ["Ba", 0.4608, 0.5747, 0.9281], ["O", 0.8994, 0.8867, 0.6997], ["Si", 0.047, 0.2237, 0.9127], ["Si", 0.4851, 0.38, 0.7434], ["O", 0.5428, 0.7461, 0.9547], ["N", 0.1814, 0.1463, 0.4307], ["O", 0.4506, 0.3727, 0.6989], ["O", 0.196, 0.9176, 0.7969], ["O", 0.8056, 0.6557, 0.8851], ["Si", 0.184, 0.0681, 0.7152], ["Si", 0.6421, 0.2379, 0.54], ["Ba", 0.7493, 0.7162, 0.9459], ["Si", 0.0154, 0.8189, 0.9172], ["Ba", 0.9865, 0.4664, 0.7029], ["O", 0.6386, 0.2606, 0.6667], ["Si", 0.4975, 0.6685, 0.8385], ["O", 0.7497, 0.773, 0.4523], ["O", 0.1295, 0.1173, 0.9062], ["N", 0.4375, 0.6982, 0.5924], ["Ba", 0.0752, 0.5458, 0.9234], ["O", 0.0454, 0.2909, 0.575], ["Ba", 0.3036, 0.4766, 0.8084], ["Ba", 0.317, 0.2572, 0.9113], ["Ba", 0.9967, 0.8293, 0.6429], ["O", 0.3922, 0.5845, 0.6842], ["Ba", 0.2316, 0.7723, 0.8443], ["N", 0.9647, 0.5279, 0.4636], ["O", 0.5674, 0.514, 0.4809], ["O", 0.048, 0.0241, 0.4638], ["O", 0.9783, 0.7446, 0.9525], ["Si", 0.1341, 0.2338, 0.7489], ["O", 0.9121, 0.8755, 0.8965], ["Si", 0.5169, 0.4525, 0.5154], ["O", 0.6956, 0.1545, 0.9167], ["O", 0.6141, 0.1194, 0.4269], ["Ba", 0.7582, 0.0604, 0.4876], ["Ba", 0.9733, 0.3434, 0.8202], ["Ba", 0.7058, 0.5644, 0.7791], ["O", 0.4951, 0.1186, 0.8884], ["Ba", 0.5206, 0.1891, 0.8198], ["Si", 0.5747, 0.2016, 0.9099], ["O", 0.8795, 0.5795, 0.8235], ["O", 0.3483, 0.9054, 0.5835], ["O", 0.6108, 0.3686, 0.5314], ["O", 0.326, 0.2823, 0.8405], ["O", 0.1518, 0.6402, 0.4303], ["Ba", 0.8955, 0.0973, 0.7336], ["O", 0.7901, 0.2905, 0.7186], ["O", 0.6328, 0.6701, 0.7238], ["O", 0.6336, 0.8749, 0.6462], ["O", 0.115, 0.0082, 0.6847], ["Ba", 0.4365, 0.7365, 0.7322], ["O", 0.0189, 0.7431, 0.8139], ["O", 0.387, 0.885, 0.9822], ["Ba", 0.6668, 0.7164, 0.6055], ["N", 0.2321, 0.43, 0.693], ["O", 0.5794, 0.1624, 0.5101], ["Si", 0.2411, 0.2153, 0.8163], ["O", 0.7855, 0.3351, 0.7879], ["Si", 0.7096, 0.2972, 0.7549], ["Si", 0.8361, 0.5484, 0.8641], ["Ba", 0.8619, 0.0477, 0.9337], ["Si", 0.2383, 0.0203, 0.774], ["O", 0.1255, 0.19, 0.8337], ["O", 0.5161, 0.2245, 0.9488], ["O", 0.4006, 0.6719, 0.8079], ["O", 0.7078, 0.5201, 0.9566], ["O", 0.7919, 0.2507, 0.4542], ["N", 0.6178, 0.4009, 0.7462], ["Ba", 0.4475, 0.9162, 0.9136], ["O", 0.8841, 0.39, 0.9824], ["Ba", 0.6257, 0.5116, 0.6801], ["N", 0.1971, 0.2092, 0.708], ["Ba", 0.4955, 0.003, 0.5513], ["Ba", 0.9541, 0.7693, 0.4768], ["O", 0.5224, 0.9216, 0.7037], ["Si", 0.9985, 0.6183, 0.8016], ["O", 0.1843, 0.1617, 0.5053], ["Ba", 0.0137, 0.1594, 0.6252], ["O", 0.6932, 0.9501, 0.5474], ["Ba", 0.7731, 0.4373, 0.4816], ["O", 0.4984, 0.0437, 0.6447], ["O", 0.8534, 0.8923, 0.9882], ["O", 0.3841, 0.3792, 0.976], ["Ba", 0.4284, 0.2101, 0.4677], ["Ba", 0.2713, 0.0243, 0.6366], ["O", 0.0189, 0.293, 0.7483], ["Ba", 0.8152, 0.8077, 0.8348], ["N", 0.2948, 0.0012, 0.733], ["O", 0.8114, 0.3932, 0.6581], ["O", 0.0783, 0.9276, 0.935], ["O", 0.1173, 0.3327, 0.911], ["O", 0.2586, 0.043, 0.9537], ["Si", 0.358, 0.7963, 0.6088], ["O", 0.8958, 0.904, 0.5247], ["O", 0.5002, 0.554, 0.5439], ["O", 0.7234, 0.4716, 0.8576], ["O", 0.4337, 0.9857, 0.4428], ["O", 0.9215, 0.4662, 0.8815], ["Ba", 0.4831, 0.3115, 0.6247], ["O", 0.2782, 0.2537, 0.642], ["O", 0.7537, 0.745, 0.5437], ["Si", 0.5172, 0.9207, 0.6604], ["Si", 0.0264, 0.5245, 0.5054], ["O", 0.9961, 0.2065, 0.954], ["O", 0.2308, 0.7704, 0.6184], ["O", 0.9429, 0.2029, 0.8873], ["O", 0.2623, 0.5506, 0.9507], ["O", 0.3996, 0.4894, 0.7464], ["O", 0.4337, 0.8666, 0.5009], ["O", 0.4128, 0.8441, 0.6478], ["O", 0.0793, 0.3306, 0.6572], ["O", 0.354, 0.3557, 0.4223], ["Ba", 0.7108, 0.0591, 0.6184], ["Ba", 0.7185, 0.8539, 0.7201], ["Si", 0.457, 0.5636, 0.587], ["O", 0.0053, 0.6022, 0.644], ["Si", 0.5961, 0.4398, 0.8645], ["Si", 0.3617, 0.903, 0.4672], ["O", 0.5941, 0.1999, 0.5783], ["O", 0.6559, 0.1759, 0.7595], ["O", 0.4511, 0.7339, 0.8739], ["O", 0.9291, 0.4775, 0.5309], ["Ba", 0.0323, 0.0113, 0.8357], ["N", 0.5781, 0.325, 0.8857], ["Ba", 0.5972, 0.7252, 0.5001], ["O", 0.1316, 0.4397, 0.5079], ["O", 0.6142, 0.7103, 0.8228], ["O", 0.2104, 0.2905, 0.7804], ["Si", 0.2005, 0.3072, 0.6735]]}, "structure_after_r2scan": {"lattice_angstrom": [[12.272, 0.0, 0.0], [0.0, 12.272, 0.0], [0.0, 0.0, 37.522]], "sites_fractional": [["Ga", 0.0587, 0.0512, 0.4125], ["Ga", 0.2436, 0.2492, 0.4017], ["Ga", 0.0271, 0.5419, 0.4234], ["Ga", 0.2325, 0.7364, 0.4089], ["Ga", 0.5184, 0.0227, 0.4037], ["Ga", 0.7266, 0.2107, 0.4138], ["Ga", 0.4464, 0.4405, 0.3981], ["Ga", 0.7496, 0.7598, 0.4058], ["Sb", 0.1108, 0.3876, 0.3719], ["Sb", 0.3781, 0.128, 0.3627], ["Sb", 0.1257, 0.8817, 0.3705], ["Sb", 0.3693, 0.6204, 0.3685], ["Sb", 0.63, 0.3654, 0.3711], ["Sb", 0.8832, 0.1239, 0.3725], ["Sb", 0.6221, 0.8766, 0.3657], ["Sb", 0.8842, 0.627, 0.3724], ["Ga", 0.9989, 0.2537, 0.329], ["Ga", 0.2504, 0.9975, 0.3266], ["Ga", 0.0002, 0.754, 0.3284], ["Ga", 0.2427, 0.4947, 0.3276], ["Ga", 0.5044, 0.2533, 0.3255], ["Ga", 0.7586, 0.0025, 0.328], ["Ga", 0.4972, 0.7449, 0.3269], ["Ga", 0.7524, 0.5032, 0.3296], ["Sb", 0.125, 0.125, 0.2862], ["Sb", 0.375, 0.375, 0.2862], ["Sb", 0.125, 0.625, 0.2862], ["Sb", 0.375, 0.875, 0.2862], ["Sb", 0.625, 0.125, 0.2862], ["Sb", 0.875, 0.375, 0.2862], ["Sb", 0.625, 0.625, 0.2862], ["Sb", 0.875, 0.875, 0.2862], ["Ga", 0.0, 0.0, 0.2453], ["Ga", 0.25, 0.25, 0.2453], ["Ga", 0.0, 0.5, 0.2453], ["Ga", 0.25, 0.75, 0.2453], ["Ga", 0.5, 0.0, 0.2453], ["Ga", 0.75, 0.25, 0.2453], ["Ga", 0.5, 0.5, 0.2453], ["Ga", 0.75, 0.75, 0.2453], ["Sb", 0.125, 0.375, 0.2044], ["Sb", 0.375, 0.125, 0.2044], ["Sb", 0.125, 0.875, 0.2044], ["Sb", 0.375, 0.625, 0.2044], ["Sb", 0.625, 0.375, 0.2044], ["Sb", 0.875, 0.125, 0.2044], ["Sb", 0.625, 0.875, 0.2044], ["Sb", 0.875, 0.625, 0.2044], ["Ga", 0.0, 0.25, 0.1635], ["Ga", 0.25, 0.0, 0.1635], ["Ga", 0.0, 0.75, 0.1635], ["Ga", 0.25, 0.5, 0.1635], ["Ga", 0.5, 0.25, 0.1635], ["Ga", 0.75, 0.0, 0.1635], ["Ga", 0.5, 0.75, 0.1635], ["Ga", 0.75, 0.5, 0.1635], ["Sb", 0.125, 0.125, 0.1226], ["Sb", 0.375, 0.375, 0.1226], ["Sb", 0.125, 0.625, 0.1226], ["Sb", 0.375, 0.875, 0.1226], ["Sb", 0.625, 0.125, 0.1226], ["Sb", 0.875, 0.375, 0.1226], ["Sb", 0.625, 0.625, 0.1226], ["Sb", 0.875, 0.875, 0.1226], ["Ga", 0.0052, 0.9997, 0.0812], ["Ga", 0.2484, 0.2503, 0.0798], ["Ga", 0.0025, 0.5018, 0.0796], ["Ga", 0.2476, 0.7487, 0.0797], ["Ga", 0.494, 0.008, 0.0826], ["Ga", 0.7453, 0.2524, 0.0825], ["Ga", 0.5012, 0.5011, 0.0806], ["Ga", 0.751, 0.7459, 0.0828], ["Sb", 0.1314, 0.3806, 0.0362], ["Sb", 0.3788, 0.1313, 0.0382], ["Sb", 0.1267, 0.88, 0.0366], ["Sb", 0.3769, 0.624, 0.0386], ["Sb", 0.6242, 0.372, 0.0392], ["Sb", 0.8822, 0.1396, 0.0424], ["Sb", 0.6113, 0.8683, 0.0454], ["Sb", 0.873, 0.6293, 0.039], ["Ga", 0.9763, 0.2864, 0.9976], ["Ga", 0.2832, 0.9812, 0.9987], ["Ga", 0.9644, 0.7901, 0.0], ["Ga", 0.2862, 0.4771, 0.9939], ["Ga", 0.4823, 0.2741, 0.9947], ["Ga", 0.7766, 0.97, 0.0217], ["Ga", 0.4759, 0.7752, 0.9983], ["Ga", 0.7654, 0.4797, 0.9996], ["Ba", 0.932, 0.4451, 0.6053], ["O", 0.9521, 0.6081, 0.7636], ["Si", 0.7594, 0.2723, 0.6763], ["Si", 0.1728, 0.995, 0.922], ["O", 0.2356, 0.9393, 0.8894], ["Ba", 0.7895, 0.3387, 0.9229], ["O", 0.2584, 0.9754, 0.4801], ["O", 0.4269, 0.2781, 0.7687], ["Si", 0.7916, 0.8642, 0.5539], ["O", 0.3447, 0.4728, 0.5901], ["N", 0.5006, 0.5179, 0.8546], ["Ba", 0.2306, 0.3191, 0.5557], ["O", 0.8265, 0.1648, 0.6629], ["O", 0.8257, 0.8651, 0.596], ["Ba", 0.2065, 0.5677, 0.6371], ["N", 0.1109, 0.0901, 0.7612], ["Ba", 0.1439, 0.8763, 0.5563], ["Ba", 0.0225, 0.8235, 0.7507], ["O", 0.3119, 0.7874, 0.4473], ["O", 0.099, 0.984, 0.6035], ["O", 0.091, 0.5301, 0.8159], ["Si", 0.3486, 0.4694, 0.7051], ["O", 0.2973, 0.0947, 0.8033], ["O", 0.0926, 0.7274, 0.8971], ["Ba", 0.9761, 0.2555, 0.5162], ["O", 0.071, 0.642, 0.5169], ["O", 0.7591, 0.2209, 0.5362], ["Ba", 0.4753, 0.1239, 0.7162], ["O", 0.3919, 0.384, 0.507], ["O", 0.8848, 0.9358, 0.7871], ["Ba", 0.2664, 0.5761, 0.4906], ["O", 0.5486, 0.514, 0.6112], ["Si", 0.1666, 0.0734, 0.4714], ["Ba", 0.4623, 0.5666, 0.9305], ["O", 0.8953, 0.877, 0.7006], ["Si", 0.0405, 0.2218, 0.914], ["Si", 0.4772, 0.3727, 0.7452], ["O", 0.5381, 0.7441, 0.9558], ["N", 0.1787, 0.1393, 0.4304], ["O", 0.441, 0.3659, 0.7008], ["O", 0.1915, 0.9072, 0.7956], ["O", 0.7916, 0.6544, 0.8864], ["Si", 0.1709, 0.0727, 0.7172], ["Si", 0.6282, 0.2308, 0.5409], ["Ba", 0.7437, 0.7143, 0.9476], ["Si", 0.015, 0.8081, 0.9183], ["Ba", 0.9766, 0.4611, 0.706], ["O", 0.6309, 0.258, 0.6676], ["Si", 0.4922, 0.6576, 0.8401], ["O", 0.748, 0.7806, 0.4522], ["O", 0.1122, 0.1073, 0.9093], ["N", 0.4292, 0.6923, 0.5917], ["Ba", 0.0699, 0.5365, 0.9292], ["O", 0.0405, 0.2848, 0.5758], ["Ba", 0.2999, 0.4642, 0.8109], ["Ba", 0.3148, 0.2453, 0.914], ["Ba", 0.9872, 0.8226, 0.6429], ["O", 0.3899, 0.5791, 0.6863], ["Ba", 0.2246, 0.7609, 0.8449], ["N", 0.9551, 0.5253, 0.4654], ["O", 0.561, 0.5028, 0.4805], ["O", 0.0497, 0.0079, 0.462], ["O", 0.9707, 0.737, 0.9535], ["Si", 0.1227, 0.2327, 0.7531], ["O", 0.9172, 0.8683, 0.8961], ["Si", 0.5056, 0.4451, 0.515], ["O", 0.6944, 0.1441, 0.9191], ["O", 0.613, 0.1167, 0.4264], ["Ba", 0.7488, 0.0537, 0.4889], ["Ba", 0.9645, 0.336, 0.8241], ["Ba", 0.704, 0.5493, 0.7817], ["O", 0.4939, 0.107, 0.8906], ["Ba", 0.513, 0.1807, 0.8214], ["Si", 0.5731, 0.1904, 0.912], ["O", 0.8761, 0.5726, 0.8272], ["O", 0.3433, 0.9019, 0.5857], ["O", 0.5954, 0.3609, 0.5329], ["O", 0.3211, 0.2694, 0.8438], ["O", 0.1454, 0.6357, 0.4311], ["Ba", 0.892, 0.0863, 0.7328], ["O", 0.781, 0.2763, 0.7205], ["O", 0.6334, 0.6557, 0.7262], ["O", 0.6301, 0.8653, 0.6492], ["O", 0.0981, 0.0181, 0.6867], ["Ba", 0.4392, 0.7199, 0.7371], ["O", 0.0144, 0.7373, 0.8168], ["O", 0.3813, 0.8804, 0.9839], ["Ba", 0.6565, 0.7093, 0.6059], ["N", 0.2243, 0.4302, 0.6952], ["O", 0.5681, 0.1557, 0.5103], ["Si", 0.2341, 0.205, 0.8195], ["O", 0.7754, 0.326, 0.7899], ["Si", 0.7007, 0.2864, 0.7568], ["Si", 0.8296, 0.5452, 0.8677], ["Ba", 0.8665, 0.04, 0.9333], ["Si", 0.2304, 0.0144, 0.7742], ["O", 0.1196, 0.1794, 0.8374], ["O", 0.514, 0.2144, 0.9509], ["O", 0.3934, 0.6598, 0.8102], ["O", 0.6985, 0.518, 0.9584], ["O", 0.7919, 0.2431, 0.4551], ["N", 0.6102, 0.3906, 0.7474], ["Ba", 0.4358, 0.9049, 0.9146], ["O", 0.8832, 0.3953, 0.9842], ["Ba", 0.617, 0.5019, 0.6811], ["N", 0.1825, 0.2134, 0.7118], ["Ba", 0.4867, 0.9932, 0.5502], ["Ba", 0.9509, 0.7705, 0.4786], ["O", 0.5159, 0.9073, 0.7069], ["Si", 0.9936, 0.6119, 0.8048], ["O", 0.1724, 0.152, 0.5056], ["Ba", 0.012, 0.1547, 0.6275], ["O", 0.6862, 0.9485, 0.5493], ["Ba", 0.7658, 0.4263, 0.4851], ["O", 0.4939, 0.0339, 0.6492], ["O", 0.851, 0.8898, 0.9892], ["O", 0.3835, 0.373, 0.978], ["Ba", 0.4217, 0.2037, 0.4673], ["Ba", 0.2669, 0.0114, 0.6414], ["O", 0.0082, 0.293, 0.7535], ["Ba", 0.8078, 0.8005, 0.8352], ["N", 0.2834, 0.0031, 0.7324], ["O", 0.8051, 0.3893, 0.6617], ["O", 0.0783, 0.9139, 0.9381], ["O", 0.1183, 0.3257, 0.9124], ["O", 0.256, 0.0363, 0.9531], ["Si", 0.3531, 0.7901, 0.61], ["O", 0.8868, 0.9015, 0.5261], ["O", 0.4877, 0.5482, 0.5427], ["O", 0.7205, 0.4636, 0.8607], ["O", 0.4314, 0.9788, 0.441], ["O", 0.9153, 0.4683, 0.8872], ["Ba", 0.4722, 0.3065, 0.626], ["O", 0.2691, 0.2475, 0.6461], ["O", 0.7421, 0.7425, 0.5439], ["Si", 0.5131, 0.9094, 0.6635], ["Si", 0.0181, 0.5211, 0.5071], ["O", 0.9864, 0.2104, 0.955], ["O", 0.2255, 0.7664, 0.62], ["O", 0.936, 0.2075, 0.8883], ["O", 0.263, 0.5431, 0.9518], ["O", 0.3943, 0.4843, 0.7485], ["O", 0.434, 0.8583, 0.4994], ["O", 0.4105, 0.8336, 0.6489], ["O", 0.0713, 0.3321, 0.6588], ["O", 0.3553, 0.3474, 0.4204], ["Ba", 0.6996, 0.0533, 0.6192], ["Ba", 0.7153, 0.8412, 0.7217], ["Si", 0.4472, 0.5574, 0.5863], ["O", 0.002, 0.5991, 0.6466], ["Si", 0.5929, 0.4296, 0.8669], ["Si", 0.3609, 0.8972, 0.4662], ["O", 0.5774, 0.1904, 0.5787], ["O", 0.6448, 0.1663, 0.7619], ["O", 0.447, 0.7236, 0.8755], ["O", 0.9223, 0.4733, 0.5331], ["Ba", 0.0292, 0.9994, 0.8351], ["N", 0.5749, 0.3148, 0.8882], ["Ba", 0.5923, 0.7154, 0.4986], ["O", 0.1235, 0.4362, 0.5088], ["O", 0.6068, 0.7005, 0.8231], ["O", 0.2011, 0.2846, 0.7848], ["Si", 0.1909, 0.3067, 0.6764]]}, "definitions": "The barrier for holes is the channel's valence edge less the insulator's, and that for electrons is the insulator's conduction edge less the channel's. By our own rule, the glass's valence edge passes over one filled level for every 20 anions, which in oxides usually puts it 0.2 to 0.7 eV under the highest, and with nitrogen can put it further. Its conduction edge passes over up to as many empty levels that are spread over fewer than ten atoms.", "run_times": ["r²SCAN and HSE06 on the channel's crystal in our DFT code (8 atoms): 64 s on 16 vCPUs (AMD EPYC).", "melt, quench and vibrations of the glass with PET-MAD, 6 runs (105 atoms): 956 to 3,351 s each on 4 vCPUs (AMD EPYC, Intel Xeon).", "r²SCAN relaxation of the glass in our DFT code, 6 runs (105 atoms): 312 to 780 s each on 16 vCPUs (Intel Xeon).", "levels of the glass in our DFT code, once with HSE06 and twice with dielectric-dependent PBE0, 6 runs (105 atoms): 253 to 724 s each on 16 vCPUs (AMD EPYC, Intel Xeon).", "melt and quench of the insulator on the channel with PET-MAD, 10 runs (251 atoms): 572 to 1,779 s each on 16 vCPUs (AMD EPYC, Intel Xeon).", "r²SCAN relaxation of the stack in our DFT code, 10 runs (251 atoms): 363 to 861 s each on 16 vCPUs (AMD EPYC, Intel Xeon)."]}